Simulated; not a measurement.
{"formula": "VPt14Zn", "space_group": "P4/mmm", "property": "altermagnetism and spin splitting", "method": {"name": "r²SCAN", "program": "dft", "known_error": "Its classing of a given order agreed with a second analysis for all 137 antiferromagnets in our tests, so it is as sure as the calculated order and structure."}, "notes": ["The values leave out spin–orbit coupling.", "The remaining notes are on the crystal's structure and ground state.", "r²SCAN can give a metal moments that are too large, or that the real one lacks, and can choose the wrong order."], "structure": {"cell": {"a": 5.515, "c": 7.892}, "sites": [["V", "1a", 0, 0, 0], ["Pt", "1b", 0, 0, 0.5], ["Pt", "1d", 0.5, 0.5, 0.5], ["Pt", "2e", 0, 0.5, 0.5], ["Pt", "2f", 0, 0.5, 0], ["Pt", "8r", 0.2482, 0.2482, 0.2416], ["Zn", "1c", 0.5, 0.5, 0]], "relaxed_in": "r²SCAN", "starting_structure": "a calculated one from the Alexandria database"}, "values": {"is_altermagnet": false, "largest_spin_moment_within_a_sphere_μB": 1.07}, "ground_state": {"method": "r²SCAN", "program": "dft", "energy_above_hull_meV_per_atom": 26, "magnetic_order": "antiferromagnetic"}, "notes_on_the_results": {"notes": ["In the calculated order, spins are parallel out to 7.80 Å, and opposed in all of the V–V pairs at 7.89 Å and in all at 9.63 Å. The real crystal's pattern can be another.", "It isn't an altermagnet, since a translation takes one spin's atoms to the other's, which makes the two spins' bands the same at every k-point. None of the orders that were searched is one."]}}